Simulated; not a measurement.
{"material": "amorphous Ta₁O₁.₈₂N₀.₄₅ on monolayer WS₂", "family": "amorphous insulators on monolayer channels", "design": {"channel": "WS2", "host": "Ta", "guest": null, "share": 0.2, "nitrogen": 0.2}, "what": "one periodic stack of amorphous Ta₁O₁.₈₂N₀.₄₅ and monolayer WS₂, with two interfaces", "formula": "Ta34W12H8N16O65S24", "method": "A stack is periodic, with one perfect trigonal prismatic sheet of 12 formula units between the two faces of a film of the insulator. The film was melted and quenched alone by the learned potential PET-MAD, with every mass set to 25 u, and four hydrogens on each face, which extra anions balance (two H₂O in an oxide). Restraints kept it within 21 Å, the anions apart, and each hydrogen on an anion near its face. That potential, with D3's dispersion, laid the sheet on the film and set the stack's height. Then r²SCAN+rVV10 relaxed its atoms for up to about eight steps at Γ, and r²SCAN at one other k-point lined up the sheet and the film's middle by the potentials at their atoms. The insulator's edges are medians over 6 cells of the glass alone, which PET-MAD quenched and r²SCAN relaxed. They are from PBE0 with 1/ε∞ of exact exchange, in one snapshot of PET-MAD's zero-point and 300 K vibrations. The sheet is cut from the 2H crystal, as r²SCAN+rVV10 relaxes that. Its edges are the free sheet's in HSE06, each moved as spin–orbit coupling moves r²SCAN's. The code is our DFT code, but for the crystal, the spin–orbit shifts and the glass's ε∞, which are VASP's.", "check_against_measurements": {"summary": "This method failed its check, against 20 barriers for holes by photoemission on MoS₂ and WS₂ of one or more layers. A change of insulator was 1.31 eV off (root mean square), where 0.5 was allowed and predicting no change gives 1.28. The values were 1.0 eV off, and the worst, one each of TiO₂ and ZnO, 2.5 eV. Three changes of channel on silica were 0.95 eV off, against 0.57. Six conduction edges by internal photoemission were from 0.4 eV too low to 1.4 eV too high. These figures are from before hydrogen was tethered to the anions in the melt. The channel's gap, which the barrier for electrons subtracts, is unchecked, as are the density, the permittivity and the bonds.", "properties": {}}, "caveats": ["The barriers rest on the dipoles of the film's faces, which the potential and the assumed amount of hydrogen set, and the standard errors leave that out. The potential feels no long-range field, and nothing keeps a film unpolarised. So a stack's barriers are for the film's middle, between faces whose own can differ by 2 eV. An insulator that is grown on a sheet may meet it quite differently, and its screening of the sheet's gap isn't included.", "A stack has a gap if r²SCAN gives it over 0.3 eV at its one k-point. The others are averaged in, and the mean is unsound if they are the majority.", "By our own rule, a cell is partly crystallised if its cations' strongest Bragg peak is over half a perfect crystal's. Glassy ones have 0.15 to 0.4 of it, and some lie between.", "The hybrid's gaps of these glasses can miss those of real films by about 2 eV either way. Silica's is 9.9 eV against a measured 8.9 (Afanas'ev and Stesmans, 2000).", "The quick quench leaves defects in some films, such as molecules of water, or silicon with under four anions."], "this_stack": {"electron_barrier_ev": 0.436, "hole_barrier_ev": 1.651, "r2scan_gap_at_one_k_point_ev": 2.373}, "mean_of_all_stacks": {"electron_barrier_ev": 0.338, "hole_barrier_ev": 1.748, "percent_with_a_gap": 100.0}, "partly_crystallised": false, "strongest_bragg_peak_of_the_cations": 0.274, "closest_pair_across_without_hydrogen": {"atoms": "S–O", "angstrom": 2.9}, "hydrogens_on_no_anion": 0, "oxygens_with_two_or_more_hydrogens": 1, "quench_ps": 14.4, "structure_from_learned_potential": {"lattice_angstrom": [[10.97, 0.0, 0.0], [-5.485, 9.5, 0.0], [0.0, 0.0, 27.776]], "sites_fractional": [["W", 0.1915, 0.6769, 0.0571], ["S", 0.8573, 0.3443, 0.0014], ["S", 0.8578, 0.3421, 0.1139], ["W", 0.3582, 0.0104, 0.0567], ["S", 0.0234, 0.6761, 0.0015], ["S", 0.0261, 0.6784, 0.1139], ["W", 0.1905, 0.1764, 0.0563], ["S", 0.8579, 0.8427, 0.0012], ["S", 0.8586, 0.8444, 0.1136], ["W", 0.3579, 0.5118, 0.0562], ["S", 0.0241, 0.1768, 0.0005], ["S", 0.0256, 0.177, 0.113], ["W", 0.5245, 0.8435, 0.0569], ["S", 0.1903, 0.51, 0.0005], ["S", 0.1919, 0.5101, 0.1129], ["W", 0.5264, 0.3436, 0.0568], ["S", 0.1905, 0.0095, 0.0004], ["S", 0.192, 0.012, 0.1129], ["W", 0.6918, 0.6771, 0.0577], ["S", 0.3595, 0.3442, 0.0004], ["S", 0.3583, 0.3451, 0.1109], ["W", 0.858, 0.0103, 0.0571], ["S", 0.5266, 0.6772, 0.0007], ["S", 0.5235, 0.6765, 0.1131], ["W", 0.6909, 0.1762, 0.0573], ["S", 0.3577, 0.8431, 0.0006], ["S", 0.358, 0.8441, 0.1131], ["W", 0.859, 0.5101, 0.0585], ["S", 0.5254, 0.1776, 0.0005], ["S", 0.5239, 0.1769, 0.1132], ["W", 0.025, 0.8439, 0.0574], ["S", 0.6955, 0.512, 0.0028], ["S", 0.6906, 0.5099, 0.1142], ["W", 0.0242, 0.3431, 0.0571], ["S", 0.6913, 0.0101, 0.0008], ["S", 0.6908, 0.0096, 0.1133], ["O", 0.5815, 0.8829, 0.6018], ["N", 0.6544, 0.901, 0.7659], ["N", 0.4496, 0.1573, 0.475], ["Ta", 0.7537, 0.9767, 0.3282], ["O", 0.9973, 0.401, 0.5464], ["N", 0.9311, 0.2355, 0.7351], ["O", 0.8536, 0.4722, 0.7061], ["Ta", 0.1308, 0.2684, 0.4654], ["N", 0.6874, 0.3147, 0.5445], ["O", 0.6021, 0.5494, 0.566], ["N", 0.2319, 0.402, 0.5983], ["Ta", 0.1972, 0.562, 0.4321], ["O", 0.0465, 0.9144, 0.8832], ["N", 0.0963, 0.006, 0.2514], ["O", 0.2774, 0.3273, 0.3055], ["N", 0.9402, 0.9369, 0.7824], ["Ta", 0.2902, 0.0768, 0.5151], ["Ta", 0.2875, 0.2876, 0.3712], ["O", 0.6249, 0.0454, 0.3008], ["Ta", 0.3416, 0.4565, 0.7775], ["O", 0.9389, 0.1525, 0.4821], ["O", 0.8871, 0.6291, 0.4956], ["O", 0.4502, 0.3287, 0.6458], ["O", 0.1331, 0.6429, 0.7088], ["Ta", 0.7743, 0.9893, 0.6283], ["O", 0.7244, 0.7008, 0.8383], ["O", 0.0046, 0.7642, 0.6591], ["N", 0.7853, 0.9054, 0.2693], ["N", 0.1375, 0.1114, 0.7141], ["N", 0.1201, 0.1537, 0.4106], ["O", 0.7712, 0.8365, 0.5883], ["O", 0.67, 0.2411, 0.6392], ["Ta", 0.088, 0.9674, 0.386], ["Ta", 0.0829, 0.7578, 0.4733], ["O", 0.6051, 0.8462, 0.3654], ["Ta", 0.4705, 0.1636, 0.635], ["O", 0.3186, 0.2618, 0.2147], ["O", 0.5451, 0.1539, 0.3783], ["O", 0.2365, 0.4606, 0.4965], ["O", 0.6359, 0.4631, 0.4742], ["Ta", 0.384, 0.794, 0.6252], ["O", 0.2928, 0.4447, 0.7074], ["O", 0.0285, 0.5776, 0.2966], ["Ta", 0.9257, 0.8673, 0.2888], ["N", 0.2549, 0.0962, 0.3434], ["O", 0.3902, 0.9582, 0.6125], ["O", 0.3967, 0.3089, 0.7577], ["Ta", 0.5828, 0.8024, 0.4349], ["O", 0.2623, 0.0528, 0.8112], ["Ta", 0.4721, 0.0544, 0.3222], ["N", 0.9139, 0.9448, 0.3522], ["O", 0.5846, 0.067, 0.8219], ["Ta", 0.9908, 0.58, 0.6571], ["O", 0.3881, 0.6909, 0.5603], ["Ta", 0.808, 0.2763, 0.7023], ["O", 0.1758, 0.8783, 0.5284], ["Ta", 0.2749, 0.1672, 0.2734], ["O", 0.2717, 0.4192, 0.4147], ["O", 0.8462, 0.6697, 0.272], ["O", 0.9519, 0.377, 0.6465], ["O", 0.8428, 0.1539, 0.3665], ["Ta", 0.716, 0.7718, 0.7749], ["O", 0.1902, 0.9515, 0.4433], ["O", 0.6088, 0.4737, 0.9123], ["Ta", 0.0805, 0.8925, 0.8187], ["O", 0.6506, 0.1873, 0.7436], ["O", 0.5378, 0.6002, 0.7657], ["Ta", 0.1528, 0.6988, 0.3435], ["N", 0.1014, 0.671, 0.4117], ["O", 0.6405, 0.3794, 0.8185], ["O", 0.3929, 0.7228, 0.4405], ["Ta", 0.5535, 0.9796, 0.7391], ["Ta", 0.8344, 0.3251, 0.5852], ["O", 0.4073, 0.4579, 0.843], ["Ta", 0.7666, 0.6138, 0.4316], ["O", 0.1626, 0.2834, 0.7977], ["O", 0.1396, 0.8868, 0.7416], ["Ta", 0.5753, 0.2868, 0.4325], ["O", 0.1967, 0.1801, 0.5081], ["O", 0.6821, 0.9992, 0.4459], ["N", 0.0826, 0.7207, 0.816], ["O", 0.7476, 0.2851, 0.4477], ["O", 0.6997, 0.0492, 0.6801], ["Ta", 0.9856, 0.8807, 0.7048], ["O", 0.8414, 0.1435, 0.5899], ["O", 0.3315, 0.8654, 0.3282], ["Ta", 0.5871, 0.7161, 0.5666], ["Ta", 0.8367, 0.1875, 0.4321], ["O", 0.4681, 0.3447, 0.3913], ["O", 0.2321, 0.5858, 0.362], ["Ta", 0.3653, 0.4428, 0.6472], ["O", 0.8004, 0.7327, 0.7208], ["O", 0.4883, 0.6331, 0.6343], ["O", 0.9435, 0.7924, 0.4282], ["O", 0.3638, 0.1468, 0.5751], ["O", 0.4403, 0.8289, 0.6888], ["O", 0.441, 0.1474, 0.2704], ["O", 0.0631, 0.8205, 0.3369], ["O", 0.3758, 0.8808, 0.7736], ["O", 0.6411, 0.6726, 0.4135], ["O", 0.9091, 0.9763, 0.6669], ["O", 0.1577, 0.6401, 0.4952], ["Ta", 0.5956, 0.5047, 0.8518], ["N", 0.4103, 0.0859, 0.6962], ["Ta", 0.3015, 0.1172, 0.7437], ["O", 0.619, 0.7597, 0.5006], ["Ta", 0.7408, 0.5038, 0.5444], ["O", 0.0262, 0.3706, 0.433], ["Ta", 0.0246, 0.1451, 0.7599], ["Ta", 0.1954, 0.5171, 0.5583], ["O", 0.7557, 0.4897, 0.3888], ["N", 0.8706, 0.5304, 0.5963], ["O", 0.1807, 0.6428, 0.6145], ["Ta", 0.2044, 0.71, 0.7702], ["O", 0.2641, 0.5799, 0.7878], ["H", 0.9501, 0.5886, 0.285], ["H", 0.0766, 0.0145, 0.2159], ["H", 0.7552, 0.6183, 0.2571], ["H", 0.3414, 0.3067, 0.1834], ["H", 0.6225, 0.363, 0.7844], ["H", 0.4981, 0.0148, 0.8396], ["H", 0.0671, 0.9279, 0.917], ["H", 0.6083, 0.1649, 0.823]]}, "structure_after_r2scan": {"lattice_angstrom": [[10.97, 0.0, 0.0], [-5.485, 9.5, 0.0], [0.0, 0.0, 27.776]], "sites_fractional": [["W", 0.2491, 0.7435, 0.0584], ["S", 0.9155, 0.4104, 0.0021], ["S", 0.9156, 0.4096, 0.1151], ["W", 0.4159, 0.0769, 0.0583], ["S", 0.0819, 0.7429, 0.002], ["S", 0.083, 0.7439, 0.1152], ["W", 0.2487, 0.243, 0.0583], ["S", 0.9152, 0.9095, 0.0022], ["S", 0.9163, 0.9106, 0.1151], ["W", 0.4156, 0.5773, 0.0583], ["S", 0.0822, 0.2434, 0.0019], ["S", 0.0825, 0.2434, 0.115], ["W", 0.5825, 0.9101, 0.0585], ["S", 0.2488, 0.5767, 0.0019], ["S", 0.249, 0.5769, 0.1149], ["W", 0.5832, 0.4104, 0.0583], ["S", 0.2489, 0.0766, 0.0017], ["S", 0.249, 0.0761, 0.1146], ["W", 0.7489, 0.7431, 0.059], ["S", 0.416, 0.4102, 0.002], ["S", 0.4161, 0.4108, 0.1143], ["W", 0.9158, 0.0771, 0.0585], ["S", 0.5829, 0.7434, 0.002], ["S", 0.5819, 0.7435, 0.1151], ["W", 0.7488, 0.2434, 0.0585], ["S", 0.4159, 0.9101, 0.0018], ["S", 0.4158, 0.9104, 0.1149], ["W", 0.9158, 0.577, 0.0589], ["S", 0.5827, 0.244, 0.0018], ["S", 0.5821, 0.2433, 0.1149], ["W", 0.0825, 0.9099, 0.0584], ["S", 0.7504, 0.5778, 0.0025], ["S", 0.749, 0.5765, 0.1155], ["W", 0.0823, 0.41, 0.0585], ["S", 0.7491, 0.0769, 0.002], ["S", 0.7489, 0.0768, 0.115], ["O", 0.5637, 0.8621, 0.6021], ["N", 0.64, 0.8871, 0.7681], ["N", 0.4382, 0.1392, 0.4736], ["Ta", 0.7349, 0.9572, 0.3283], ["O", 0.979, 0.3815, 0.5465], ["N", 0.9191, 0.2203, 0.7368], ["O", 0.836, 0.4508, 0.7058], ["Ta", 0.1162, 0.2506, 0.4653], ["N", 0.6719, 0.2973, 0.5432], ["O", 0.5802, 0.5262, 0.5659], ["N", 0.2153, 0.3846, 0.5988], ["Ta", 0.1816, 0.5445, 0.4323], ["O", 0.0187, 0.8877, 0.8798], ["N", 0.0765, 0.9865, 0.2515], ["O", 0.2614, 0.309, 0.3042], ["N", 0.922, 0.9142, 0.779], ["Ta", 0.2774, 0.0589, 0.5134], ["Ta", 0.2742, 0.2739, 0.3699], ["O", 0.6076, 0.0249, 0.3003], ["Ta", 0.3304, 0.4331, 0.7788], ["O", 0.924, 0.1335, 0.4804], ["O", 0.8715, 0.6132, 0.4961], ["O", 0.4311, 0.3052, 0.6457], ["O", 0.1182, 0.6201, 0.708], ["Ta", 0.7594, 0.9717, 0.6261], ["O", 0.718, 0.6793, 0.8344], ["O", 0.9857, 0.7416, 0.66], ["N", 0.7685, 0.8851, 0.2704], ["N", 0.1205, 0.0946, 0.7147], ["N", 0.1071, 0.1383, 0.4094], ["O", 0.7525, 0.8148, 0.5876], ["O", 0.6512, 0.2187, 0.6386], ["Ta", 0.0738, 0.9521, 0.3861], ["Ta", 0.0677, 0.7413, 0.474], ["O", 0.586, 0.8241, 0.3647], ["Ta", 0.453, 0.1421, 0.6347], ["O", 0.301, 0.2454, 0.2134], ["O", 0.5295, 0.139, 0.3763], ["O", 0.2177, 0.4417, 0.4965], ["O", 0.6229, 0.4454, 0.4733], ["Ta", 0.3661, 0.7717, 0.6258], ["O", 0.2781, 0.4215, 0.7083], ["O", 0.0091, 0.5593, 0.2976], ["Ta", 0.908, 0.8461, 0.2902], ["N", 0.2426, 0.0823, 0.3429], ["O", 0.3712, 0.9356, 0.6137], ["O", 0.3808, 0.2852, 0.7584], ["Ta", 0.5667, 0.7854, 0.4349], ["O", 0.2444, 0.0269, 0.8113], ["Ta", 0.4541, 0.0352, 0.3209], ["N", 0.8955, 0.9246, 0.3531], ["O", 0.5475, 0.0483, 0.8213], ["Ta", 0.9722, 0.5588, 0.6572], ["O", 0.369, 0.6712, 0.5609], ["Ta", 0.7954, 0.2547, 0.702], ["O", 0.1652, 0.8614, 0.5282], ["Ta", 0.2566, 0.1476, 0.2717], ["O", 0.2557, 0.4016, 0.415], ["O", 0.8252, 0.6468, 0.2752], ["O", 0.9324, 0.3541, 0.6458], ["O", 0.828, 0.1372, 0.3654], ["Ta", 0.7, 0.7544, 0.7732], ["O", 0.1763, 0.937, 0.4437], ["O", 0.618, 0.459, 0.9108], ["Ta", 0.0612, 0.8668, 0.8162], ["O", 0.6367, 0.1659, 0.7427], ["O", 0.5218, 0.5816, 0.7642], ["Ta", 0.1366, 0.6805, 0.3438], ["N", 0.0899, 0.6587, 0.4122], ["O", 0.6314, 0.3546, 0.8165], ["O", 0.3759, 0.7045, 0.4403], ["Ta", 0.5362, 0.9597, 0.7398], ["Ta", 0.8137, 0.3037, 0.5843], ["O", 0.4036, 0.4369, 0.8429], ["Ta", 0.7535, 0.5981, 0.4314], ["O", 0.1481, 0.2616, 0.7996], ["O", 0.1204, 0.8703, 0.7403], ["Ta", 0.5612, 0.2694, 0.4307], ["O", 0.1846, 0.1637, 0.5074], ["O", 0.6653, 0.9821, 0.4451], ["N", 0.0646, 0.6963, 0.8142], ["O", 0.7333, 0.2688, 0.4461], ["O", 0.6905, 0.0305, 0.6796], ["Ta", 0.9663, 0.8665, 0.7025], ["O", 0.8201, 0.1228, 0.5865], ["O", 0.3153, 0.8461, 0.3289], ["Ta", 0.5676, 0.6944, 0.5669], ["Ta", 0.8222, 0.1705, 0.4308], ["O", 0.454, 0.3308, 0.391], ["O", 0.2125, 0.5652, 0.3619], ["Ta", 0.3492, 0.4219, 0.6478], ["O", 0.7753, 0.7231, 0.7153], ["O", 0.4694, 0.613, 0.6348], ["O", 0.9309, 0.7788, 0.4295], ["O", 0.3523, 0.1273, 0.5735], ["O", 0.4277, 0.8112, 0.689], ["O", 0.4179, 0.1208, 0.268], ["O", 0.0496, 0.8068, 0.337], ["O", 0.3551, 0.8538, 0.7719], ["O", 0.6287, 0.6586, 0.4139], ["O", 0.9057, 0.9681, 0.6613], ["O", 0.1389, 0.6201, 0.4953], ["Ta", 0.5937, 0.4841, 0.8509], ["N", 0.3946, 0.0661, 0.6968], ["Ta", 0.2822, 0.0925, 0.7438], ["O", 0.5987, 0.7407, 0.5009], ["Ta", 0.723, 0.4855, 0.5441], ["O", 0.0099, 0.3536, 0.4325], ["Ta", 0.01, 0.1267, 0.7615], ["Ta", 0.1764, 0.4977, 0.5587], ["O", 0.7457, 0.479, 0.3871], ["N", 0.8512, 0.5104, 0.5967], ["O", 0.1607, 0.6213, 0.6143], ["Ta", 0.1878, 0.6807, 0.7699], ["O", 0.247, 0.5524, 0.7893], ["H", 0.9282, 0.5679, 0.2872], ["H", 0.0522, 0.9951, 0.2166], ["H", 0.732, 0.5914, 0.2621], ["H", 0.341, 0.3179, 0.1891], ["H", 0.611, 0.34, 0.7824], ["H", 0.4543, 0.0087, 0.8348], ["H", 0.9822, 0.8441, 0.9105], ["H", 0.589, 0.1504, 0.8225]]}, "definitions": "The barrier for holes is the channel's valence edge less the insulator's, and that for electrons is the insulator's conduction edge less the channel's. By our own rule, the glass's valence edge passes over one filled level for every 20 anions, which in oxides usually puts it 0.2 to 0.7 eV under the highest, and with nitrogen can put it further. Its conduction edge passes over up to as many empty levels that are spread over fewer than ten atoms.", "run_times": ["r²SCAN and HSE06 on the channel in our DFT code, 2 runs (3 to 12 atoms): 22 to 28 s each on 16 vCPUs (AMD EPYC, Intel Xeon).", "melt, quench and vibrations of the glass with PET-MAD, 6 runs (98 atoms): 875 to 1,927 s each on 4 vCPUs (AMD EPYC, Intel Xeon).", "r²SCAN relaxation of the glass in our DFT code, 6 runs (98 atoms): 231 to 606 s each on 16 vCPUs (AMD EPYC, Intel Xeon).", "levels of the glass in our DFT code, once with HSE06 and twice with dielectric-dependent PBE0, 6 runs (98 atoms): 158 to 317 s each on 16 vCPUs (AMD EPYC).", "melt and quench of the film with PET-MAD, 16 runs (123 atoms): 1,409 to 2,409 s each on 4 vCPUs (AMD EPYC).", "relaxation of the sheet on the film with PET-MAD and D3, 16 runs (159 atoms): 415 to 736 s each on 4 vCPUs (AMD EPYC).", "r²SCAN+rVV10 relaxation of the stack in our DFT code, 16 runs (159 atoms): 61 to 128 s each on 16 vCPUs (AMD EPYC, Intel Xeon)."]}